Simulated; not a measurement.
{"formula": "Sr2Pt3CuGe4", "space_group": "P-4m2", "property": "electric field gradients and quadrupole couplings", "method": {"name": "r²SCAN", "program": "dft", "known_error": "These runs use's own PAW data, which differ from the ground state's."}, "notes": ["The gradients are for atoms at rest. Vzz is the tensor's principal value of largest size. A coupling is the size of eQVzz/h, for the isotope's tabulated quadrupole moment Q (Stone, IAEA, INDC(NDS)-0833, 2021). A site's number counts its element's sites in the structure's order.", "Spin–orbit coupling is left out, which can move the gradients at and beside Pt. In our tests it moved some heavy elements' by next to nothing, and Bi's in Bi₂Se₃ by over half."], "caution": "Some of these results are doubtful; see the notes after them.", "structure": {"cell": {"a": 4.414, "c": 9.993}, "sites": [["Sr", "2g", 0, 0.5, 0.2496], ["Pt", "1a", 0, 0, 0], ["Pt", "2g", 0, 0.5, 0.6228], ["Cu", "1b", 0.5, 0.5, 0], ["Ge", "1c", 0.5, 0.5, 0.5], ["Ge", "1d", 0, 0, 0.5], ["Ge", "2g", 0, 0.5, 0.8769]], "relaxed_in": "r²SCAN", "starting_structure": "a calculated one from the Alexandria database"}, "values": {"sites": {"Sr": {"Vzz_1e21_V_per_m2": 1.64, "asymmetry": 0.75, "isotope": "87Sr", "quadrupole_coupling_size_MHz": 12.1, "highest_NQR_line_MHz": 1.92}, "Pt1": {"Vzz_1e21_V_per_m2": 11.9, "asymmetry": 0.0, "Vzz_axis": "along c"}, "Pt2": {"Vzz_1e21_V_per_m2": 1.96, "asymmetry": 0.62, "Vzz_axis": "at right angles to c"}, "Cu": {"Vzz_1e21_V_per_m2": 1.23, "asymmetry": 0.0, "isotope": "63Cu", "quadrupole_coupling_size_MHz": 6.54, "highest_NQR_line_MHz": 3.27}, "Ge1": {"Vzz_1e21_V_per_m2": -7.07, "asymmetry": 0.0, "isotope": "73Ge", "quadrupole_coupling_size_MHz": 33.5, "highest_NQR_line_MHz": 5.58}, "Ge2": {"Vzz_1e21_V_per_m2": -7.35, "asymmetry": 0.0, "isotope": "73Ge", "quadrupole_coupling_size_MHz": 34.8, "highest_NQR_line_MHz": 5.81}, "Ge3": {"Vzz_1e21_V_per_m2": 0.94, "asymmetry": 0.57, "isotope": "73Ge", "quadrupole_coupling_size_MHz": 4.48, "highest_NQR_line_MHz": 0.726}}}, "ground_state": {"method": "r²SCAN", "program": "dft", "energy_above_hull_meV_per_atom": 6, "magnetic_order": "none"}, "notes_on_the_results": {"notes": ["At Pt2, a coarser mesh of k-points changes the gradient by 16%.", "By Löwdin's projections in the DFT code, Pt1's d orbitals hold 9.03 electrons, and dxy + dx²−y² − (dxz + dyz)/2 − dz² is −0.05, with z along the axis of Vzz; Pt2's d orbitals hold 8.96 electrons, and dxy + dx²−y² − (dxz + dyz)/2 − dz² is +0.04, with z along the axis of Vzz. These counts move charge from anions to cations, so they compare only between sites with like neighbours, and to about 0.03 electron. A positive imbalance makes Vzz more positive, but uneven p orbitals, which aren't counted, often outweigh it.", "The gradient at Pt1 and Pt2 is what is left of large parts that cancel.", "At Sr, Cu, Ge1, Ge2 and Ge3, a coarser mesh of k-points may change the gradient by up to a quarter, or by 0.04 × 10²¹ V/m² where it is small.", "We haven't compared a gradient at Pt1 and Pt2 with measurement, so the known error doesn't cover it."]}, "run_times": {"this_property": ["r²SCAN single point with electric field gradients (10 atoms, 2,028 k-points): 2.9 min on 4 vCPUs (Intel Xeon).", "r²SCAN single point with electric field gradients on a coarser k-mesh as a check (10 atoms, 968 k-points): 92 s on 4 vCPUs (Intel Xeon).", "r²SCAN single point (10 atoms, 486 k-points): 57 s on 4 vCPUs (AMD EPYC).", "Together these used 22 vCPU-minutes."]}}